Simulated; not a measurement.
{"formula": "Sc6GeS4", "space_group": "Cmcm", "property": "surface energy and work function", "of": {"face": "(1 3 0)", "termination": "half a plane of ScGe, with Sc at 0.39 Å beneath it as cut"}, "method": {"name": "r²SCAN on a slab", "program": "dft", "known_error": "In our r²SCAN tests, work functions were 0.2 eV too low on average and up to 0.7 (37 faces of 16 crystals), and five elements' mean surface energies within 21% of measurement; compounds' are untested."}, "notes": ["The surface stress is rough: in our test on one face of a metal, it went from 0.8 to 1.9 N/m with the mesh and the thickness.", "The cut leaves half of one plane on each side, and a face that ends in a whole plane can have very different values.", "The slab is bare and stoichiometric. A learned potential (PET-OMat) chose its cut and starting positions, from which r²SCAN relaxed it. A reconstruction may have been missed, and no other thickness was tried."], "structure": {"cell": {"a": 3.714, "b": 12.057, "c": 18.427}, "sites": [["Sc", "4a", 0, 0, 0], ["Sc", "4c", 0, 0.1688, 0.25], ["Sc", "8f", 0, 0.273, 0.5862], ["Sc", "8f", 0, 0.4529, 0.1656], ["Ge", "4c", 0, 0.8327, 0.25], ["S", "8f", 0, 0.0899, 0.125], ["S", "8f", 0, 0.3618, 0.0417]], "relaxed_in": "r²SCAN", "starting_structure": "a calculated one from the Alexandria database", "slab": {"atoms": 88, "thickness_A": 10.9, "surface_cell": {"a": 8.21, "b": 18.43, "gamma": 90.0}}}, "values": {"surface_energy_J_per_m2": 0.83, "work_function_eV": 3.18, "tensile_surface_stress_averaged_over_directions_N_per_m": 1.6, "outer_atoms_move_out_from_slab_middle_A": {"Ge": 0.01, "Sc": -0.31}}, "ground_state": {"method": "r²SCAN", "program": "dft", "energy_above_hull_meV_per_atom": 14, "magnetic_order": "none"}, "notes_on_the_results": {"notes": ["The cut breaks 18.5 Sc–Sc (3.56 to 3.67 Å), 10.6 Sc–S (2.59 to 2.61 Å) and 4.0 Sc–Ge (2.71 to 2.82 Å) bonds per nm², for the two new faces together."]}, "run_times": {"this_property": ["The learned potential PET-OMat, first guess at the structure, which DFT may not use (22 atoms): 10 s on 4 vCPUs (Intel Xeon).", "The learned potential PET-OMat, screening and relaxations of candidate slabs, 4 runs: from 10 s (at most 112 atoms) to 3.5 min (at most 112 atoms, 13 faces) on 16 vCPUs (AMD EPYC), summing to 5.9 min.", "r²SCAN relaxation in a fixed cell (88 atoms, 10 k-points, cell with vacuum, 6 steps): 7 s on one H100 GPU.", "r²SCAN relaxation in a fixed cell, 4 runs (cell with vacuum): from 64 s (22 atoms, 60 k-points, 5 steps) to 1.7 min (132 atoms, 6 k-points, 6 steps) on 16 vCPUs (AMD EPYC), summing to 5.1 min.", "r²SCAN single point, 9 runs: from 49 s (44 atoms, 75 k-points, cell with vacuum) to 2.2 min (132 atoms, 15 k-points, cell with vacuum) on 16 vCPUs (AMD EPYC), summing to 13 min.", "r²SCAN single point (22 atoms, 504 k-points): 1.8 min on 4 vCPUs (Intel Xeon 6975P-C).", "Together these used 6.5 vCPU-hours and 7 s of an H100.", "These runs were for 5 cuts of its faces together."]}}